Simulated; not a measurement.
{"formula": "Pd2HfIn", "space_group": "Fm-3m", "property": "surface energy and work function", "of": {"face": "(1 1 1)", "termination": "half a plane of In, with Pd at 0.94 Å beneath it as cut"}, "method": {"name": "r²SCAN on a slab", "program": "dft", "known_error": "In our r²SCAN tests, work functions were 0.2 eV too low on average and up to 0.7 (37 faces of 16 crystals), and five elements' mean surface energies within 21% of measurement; compounds' are untested."}, "notes": ["The surface stress is rough: in our test on one face of a metal, it went from 0.8 to 1.9 N/m with the mesh and the thickness.", "The cut leaves half of one plane on each side, and a face that ends in a whole plane can have very different values.", "The cut breaks 21.6 Pd–In (2.83 Å), 16.2 Hf–In (3.27 Å), 16.2 Pd–Pd (3.27 Å) and 10.8 Pd–Hf (2.83 Å) bonds per nm², for the two new faces together.", "The slab is bare and stoichiometric. A learned potential (PET-OMat) chose its cut and starting positions, from which r²SCAN relaxed it. A reconstruction may have been missed, and no other thickness was tried.", "The values leave out spin–orbit coupling."], "structure": {"cell": {"a": 6.546}, "sites": [["Pd", "8c", 0.25, 0.25, 0.25], ["Hf", "4a", 0, 0, 0], ["In", "4b", 0.5, 0.5, 0.5]], "relaxed_in": "r²SCAN", "starting_structure": "a calculated one from the Materials Cloud three-dimensional crystals database, as copied in the data set Massive Atomic Diversity", "slab": {"atoms": 32, "thickness_A": 15.1, "surface_cell": {"a": 4.63, "b": 8.02, "gamma": 90.0}}}, "values": {"surface_energy_J_per_m2": 1.6, "work_function_eV": 4.6, "tensile_surface_stress_averaged_over_directions_N_per_m": 2.2, "outer_atoms_move_out_from_slab_middle_A": {"In": -0.13}}, "ground_state": {"method": "r²SCAN", "program": "dft", "energy_above_hull_meV_per_atom": 0, "magnetic_order": "none"}, "notes_on_the_results": {"notes": ["Another cut of this face gives 1.66 J/m², as the mean of its two sides."]}, "run_times": {"this_property": ["The learned potential PET-OMat, first guess at the structure, which DFT may not use (4 atoms): 9 s on 4 vCPUs (AMD EPYC).", "The learned potential PET-OMat, screening and relaxations of candidate slabs, 3 runs (at most 112 atoms): from 20 s (1 face) to 68 s (8 faces) on 16 vCPUs, summing to 2.2 min.", "r²SCAN relaxation in a fixed cell, 5 runs (cell with vacuum): from 15 s (16 atoms, 64 k-points, 5 steps) to 1.9 min (40 atoms, 36 k-points, 5 steps) on 16 vCPUs (AMD EPYC), summing to 5.2 min.", "r²SCAN single point, 5 runs: from 29 s (20 atoms, 144 k-points, cell with vacuum) to 98 s (40 atoms, 81 k-points, cell with vacuum) on 16 vCPUs (AMD EPYC), summing to 5.4 min.", "r²SCAN single point, 5 runs: from 44 s (4 atoms, 2,592 k-points) to 77 s (4 atoms, 3,132 k-points) on 4 vCPUs (AMD EPYC), summing to 5.0 min.", "Together these used 3.8 vCPU-hours.", "These runs were for 5 cuts of its faces together."]}}